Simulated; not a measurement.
{"material": "amorphous Mg₀.₇Hf₀.₃O₁.₃ on GaN", "family": "amorphous insulators on GaN and silicon carbide", "design": {"channel": "GaN", "host": "Mg", "guest": "Hf", "share": 0.3, "nitrogen": 0}, "what": "one cell of amorphous Mg₀.₇Hf₀.₃O₁.₃", "formula": "Hf15Mg35O65", "method": "Quenched from the melt with the learned potential PET-MAD, which also gave the vibrations, and relaxed with its cell in r²SCAN (our DFT code). The gap with vibrations is from one snapshot, so its difference from the gap at rest is noisy. A gap is at Γ. It passes over one filled level for every 20 anions, and up to as many empty ones that are spread over fewer than ten atoms. The optical permittivity is from r²SCAN in VASP.", "check_against_measurements": {"summary": "Barriers for holes were compared with 18 photoemission values from three groups, mostly of simple oxides on GaN. A change of insulator within one group's values was 0.63 eV off, against 1.03 eV for predicting no change, but among the metal oxides alone it was hardly better than predicting no change. Barriers for electrons failed the same check (1.6 eV off, no better than no change), and oxynitrides, the interface's own dipole and the other properties are unchecked.", "properties": {"barrier for holes": {"bar": "missed, with an error in a change of 0.63 eV, where 0.5 was allowed and predicting no change gives 1.03", "least_change_taken_as_resolved": "0.65 eV"}}, "failed": {"barrier for electrons": "an error in a change of 1.63 eV, against a bar of 0.50 and 1.60 for predicting no change"}}, "known_limit": "Against 12 measured cases on GaN and SiC, ten of this method's conduction edges were within about 0.8 eV, as often high as low. MgO's was about 3 eV too low, and that of an oxide of Al and Ti 1.5 eV too high. So a change in the barrier for electrons between insulators was no better than predicting none.", "caveats": ["By our own rule, a cell is partly crystallised if its cations' strongest Bragg peak is over half a perfect crystal's. Glassy ones have 0.15 to 0.4 of it, and some lie between.", "The hybrid's gaps of these glasses can miss those of real films by about 2 eV either way. Silica's is 9.9 eV against a measured 8.9 (Afanas'ev and Stesmans, 2000), and MgO's barriers on GaN are 2.3 eV for holes and 0.1 for electrons, against a measured 1.2 and 2.8 (Supardan and colleagues, 2019)."], "quench_ps": 14.4, "partly_crystallised": false, "density_g_cm3": 5.499, "optical_permittivity_zz": 3.333, "gap_ev": {"r2scan": 4.229, "hse06": 5.205, "dielectric_dependent_pbe0": 6.413, "dielectric_dependent_pbe0_with_vibrations": 6.152}, "cations": {"Hf": {"anions_around": 6.133, "median_bond_angstrom": 2.094}, "Mg": {"anions_around": 4.857, "median_bond_angstrom": 2.045}}, "largest_force_left_ev_angstrom": 0.016, "structure_from_learned_potential": {"lattice_angstrom": [[11.143, 0.0, 0.0], [0.0, 11.143, 0.0], [0.0, 0.0, 11.143]], "sites_fractional": [["Mg", 0.5497, 0.3548, 0.1304], ["Hf", 0.6774, 0.6809, 0.8154], ["Hf", 0.4673, 0.8393, 0.965], ["Hf", 0.8399, 0.2348, 0.3842], ["Mg", 0.2631, 0.0884, 0.479], ["O", 0.1172, 0.9811, 0.4427], ["O", 0.6621, 0.2007, 0.4702], ["O", 0.5386, 0.5548, 0.7896], ["Mg", 0.8794, 0.7384, 0.2324], ["Mg", 0.9438, 0.0522, 0.1884], ["O", 0.7721, 0.8422, 0.8341], ["O", 0.6268, 0.1862, 0.1], ["Hf", 0.6607, 0.0225, 0.1779], ["O", 0.9764, 0.4929, 0.6869], ["O", 0.1066, 0.99, 0.1365], ["O", 0.9783, 0.2047, 0.279], ["O", 0.378, 0.2316, 0.489], ["O", 0.1615, 0.1022, 0.6372], ["O", 0.2623, 0.0802, 0.2982], ["Hf", 0.6243, 0.6767, 0.1575], ["O", 0.3197, 0.8183, 0.3853], ["Mg", 0.7794, 0.516, 0.3498], ["Hf", 0.9022, 0.4156, 0.8467], ["Hf", 0.9999, 0.0029, 0.5732], ["Mg", 0.8449, 0.4298, 0.142], ["Mg", 0.7995, 0.172, 0.6996], ["Mg", 0.147, 0.7757, 0.7412], ["O", 0.0451, 0.4902, 0.9419], ["O", 0.5679, 0.6855, 0.3288], ["Hf", 0.1473, 0.5009, 0.6322], ["O", 0.8241, 0.6782, 0.4064], ["Mg", 0.4154, 0.1576, 0.2598], ["Mg", 0.0612, 0.2526, 0.6461], ["O", 0.2318, 0.6183, 0.7377], ["O", 0.599, 0.9796, 0.9917], ["O", 0.1258, 0.3544, 0.5176], ["O", 0.7505, 0.6821, 0.6459], ["Mg", 0.1477, 0.2018, 0.2331], ["O", 0.6571, 0.0479, 0.6435], ["Mg", 0.8558, 0.8412, 0.6845], ["O", 0.5135, 0.5397, 0.1106], ["Mg", 0.3373, 0.394, 0.3745], ["O", 0.3004, 0.8547, 0.7186], ["Mg", 0.9811, 0.0759, 0.8843], ["Mg", 0.4672, 0.8671, 0.607], ["O", 0.9155, 0.1735, 0.547], ["O", 0.8169, 0.3537, 0.9934], ["O", 0.8543, 0.9128, 0.5148], ["O", 0.6283, 0.7327, 0.9842], ["Mg", 0.1323, 0.4193, 0.1066], ["Mg", 0.3962, 0.6922, 0.7505], ["O", 0.0962, 0.7464, 0.9022], ["O", 0.3657, 0.9857, 0.9324], ["O", 0.9958, 0.4835, 0.2092], ["O", 0.477, 0.6863, 0.5784], ["O", 0.274, 0.5095, 0.0434], ["Mg", 0.9821, 0.7492, 0.4672], ["Mg", 0.6009, 0.3486, 0.396], ["O", 0.5345, 0.8269, 0.7846], ["O", 0.4733, 0.3251, 0.2844], ["O", 0.6714, 0.1664, 0.8459], ["O", 0.2149, 0.7658, 0.1534], ["O", 0.511, 0.339, 0.9486], ["O", 0.6536, 0.5039, 0.4891], ["O", 0.199, 0.3527, 0.7407], ["Mg", 0.9553, 0.6524, 0.9505], ["Mg", 0.8165, 0.4849, 0.5978], ["O", 0.8588, 0.0468, 0.0297], ["Hf", 0.6585, 0.7055, 0.4846], ["Mg", 0.6596, 0.9799, 0.8069], ["Mg", 0.1968, 0.6009, 0.9134], ["O", 0.1001, 0.5965, 0.4757], ["O", 0.3357, 0.4859, 0.5465], ["O", 0.374, 0.6861, 0.9329], ["Mg", 0.7649, 0.1924, 0.9911], ["O", 0.4614, 0.7894, 0.1452], ["O", 0.9089, 0.02, 0.737], ["Hf", 0.4969, 0.1496, 0.9556], ["Mg", 0.4463, 0.5072, 0.9468], ["Mg", 0.4818, 0.8523, 0.3261], ["Mg", 0.1421, 0.2721, 0.8882], ["O", 0.7207, 0.8474, 0.1801], ["O", 0.5144, 0.3353, 0.6554], ["O", 0.8926, 0.4109, 0.4434], ["Mg", 0.7112, 0.005, 0.4732], ["O", 0.1396, 0.2474, 0.0597], ["O", 0.3964, 0.024, 0.5866], ["O", 0.7396, 0.3551, 0.2762], ["O", 0.1583, 0.0836, 0.8756], ["O", 0.7739, 0.5866, 0.1857], ["O", 0.9761, 0.2481, 0.8136], ["O", 0.0224, 0.811, 0.3072], ["Mg", 0.3368, 0.6525, 0.4572], ["Hf", 0.5194, 0.1614, 0.5976], ["Hf", 0.0619, 0.4497, 0.3727], ["Mg", 0.6141, 0.3466, 0.8028], ["O", 0.3235, 0.5639, 0.3094], ["O", 0.427, 0.1516, 0.7761], ["O", 0.3824, 0.1645, 0.0859], ["O", 0.7877, 0.068, 0.3001], ["O", 0.8136, 0.581, 0.875], ["O", 0.5239, 0.018, 0.2803], ["O", 0.1906, 0.3623, 0.2821], ["Hf", 0.339, 0.6378, 0.1549], ["Hf", 0.1809, 0.897, 0.2941], ["O", 0.5933, 0.8725, 0.4759], ["O", 0.7708, 0.364, 0.7213], ["Hf", 0.2895, 0.0298, 0.7558], ["Mg", 0.3337, 0.3282, 0.6307], ["Mg", 0.0861, 0.8305, 0.0552], ["Mg", 0.7906, 0.8686, 0.0073], ["Mg", 0.2307, 0.084, 0.0387], ["Mg", 0.5103, 0.5086, 0.6097], ["O", 0.0253, 0.8198, 0.6303], ["O", 0.9226, 0.7734, 0.0668]]}, "structure_after_r2scan": {"lattice_angstrom": [[11.138, 0.123, 0.06], [0.123, 10.956, 0.096], [0.06, 0.096, 11.307]], "sites_fractional": [["Mg", 0.5071, 0.3447, 0.1239], ["Hf", 0.6779, 0.6847, 0.8109], ["Hf", 0.4646, 0.8362, 0.9635], ["Hf", 0.8509, 0.2281, 0.3883], ["Mg", 0.2685, 0.0754, 0.4855], ["O", 0.1272, 0.9498, 0.4603], ["O", 0.668, 0.1954, 0.4784], ["O", 0.5515, 0.5491, 0.7882], ["Mg", 0.8675, 0.7435, 0.2304], ["Mg", 0.9413, 0.0186, 0.2053], ["O", 0.7707, 0.8447, 0.8369], ["O", 0.6225, 0.1906, 0.0935], ["Hf", 0.6611, 0.0267, 0.1763], ["O", 0.9836, 0.4769, 0.6784], ["O", 0.1169, 0.994, 0.1345], ["O", 0.9812, 0.1731, 0.2882], ["O", 0.3786, 0.2265, 0.4989], ["O", 0.1642, 0.1065, 0.6339], ["O", 0.2581, 0.0746, 0.3068], ["Hf", 0.6149, 0.6686, 0.158], ["O", 0.323, 0.8087, 0.3674], ["Mg", 0.7977, 0.5117, 0.3472], ["Hf", 0.9034, 0.4218, 0.8443], ["Hf", 0.0084, 0.0062, 0.5842], ["Mg", 0.8422, 0.4249, 0.1413], ["Mg", 0.8211, 0.1883, 0.7115], ["Mg", 0.1356, 0.78, 0.7523], ["O", 0.0494, 0.4859, 0.9368], ["O", 0.5506, 0.672, 0.3286], ["Hf", 0.1521, 0.5138, 0.6238], ["O", 0.8273, 0.6819, 0.4001], ["Mg", 0.4058, 0.1555, 0.2592], ["Mg", 0.0694, 0.268, 0.6383], ["O", 0.2273, 0.6226, 0.7387], ["O", 0.5984, 0.9782, 0.9884], ["O", 0.1497, 0.3673, 0.5071], ["O", 0.738, 0.7062, 0.6396], ["Mg", 0.1392, 0.1892, 0.2236], ["O", 0.6408, 0.0151, 0.641], ["Mg", 0.8441, 0.8536, 0.6807], ["O", 0.5032, 0.5324, 0.1154], ["Mg", 0.3263, 0.3761, 0.3891], ["O", 0.2859, 0.8592, 0.7373], ["Mg", 0.9809, 0.0741, 0.8892], ["Mg", 0.5156, 0.8789, 0.6115], ["O", 0.926, 0.1841, 0.5552], ["O", 0.8188, 0.3577, 0.9904], ["O", 0.8639, 0.9295, 0.5115], ["O", 0.6235, 0.7211, 0.9832], ["Mg", 0.1299, 0.4156, 0.1044], ["Mg", 0.3887, 0.7057, 0.743], ["O", 0.0976, 0.7478, 0.9139], ["O", 0.3676, 0.9938, 0.9367], ["O", 0.9936, 0.4841, 0.2088], ["O", 0.4848, 0.6931, 0.5792], ["O", 0.2675, 0.5162, 0.0561], ["Mg", 0.9779, 0.7747, 0.4623], ["Mg", 0.6061, 0.344, 0.3889], ["O", 0.5321, 0.8265, 0.7875], ["O", 0.4686, 0.3206, 0.2911], ["O", 0.6759, 0.1691, 0.841], ["O", 0.1998, 0.7566, 0.1661], ["O", 0.503, 0.3423, 0.9411], ["O", 0.6659, 0.4995, 0.4876], ["O", 0.1995, 0.3551, 0.7367], ["Mg", 0.9569, 0.6539, 0.9539], ["Mg", 0.8304, 0.4679, 0.5875], ["O", 0.8536, 0.0426, 0.0387], ["Hf", 0.6601, 0.6984, 0.4752], ["Mg", 0.6629, 0.9864, 0.8106], ["Mg", 0.2022, 0.6016, 0.9151], ["O", 0.0929, 0.613, 0.4768], ["O", 0.3459, 0.4931, 0.5536], ["O", 0.374, 0.6842, 0.9236], ["Mg", 0.7641, 0.1953, 0.9901], ["O", 0.4517, 0.7844, 0.1404], ["O", 0.9069, 0.0235, 0.7418], ["Hf", 0.4952, 0.1504, 0.9525], ["Mg", 0.4576, 0.5199, 0.9448], ["Mg", 0.4833, 0.8523, 0.3176], ["Mg", 0.1353, 0.2793, 0.8839], ["O", 0.7067, 0.8424, 0.179], ["O", 0.5215, 0.334, 0.6539], ["O", 0.9138, 0.4085, 0.4372], ["Mg", 0.7126, 0.0049, 0.4667], ["O", 0.1355, 0.2464, 0.0533], ["O", 0.4003, 0.0139, 0.5921], ["O", 0.7533, 0.3484, 0.2836], ["O", 0.1568, 0.0861, 0.872], ["O", 0.7687, 0.5836, 0.1871], ["O", 0.9725, 0.2473, 0.8125], ["O", 0.9982, 0.8498, 0.2922], ["Mg", 0.3559, 0.6521, 0.4525], ["Hf", 0.5219, 0.1579, 0.5997], ["Hf", 0.0809, 0.4649, 0.3637], ["Mg", 0.6133, 0.3543, 0.8003], ["O", 0.2878, 0.5517, 0.3231], ["O", 0.4303, 0.1526, 0.7744], ["O", 0.3823, 0.179, 0.0857], ["O", 0.7782, 0.0662, 0.3015], ["O", 0.8228, 0.5906, 0.866], ["O", 0.5181, 0.0197, 0.2694], ["O", 0.1888, 0.3474, 0.2753], ["Hf", 0.3291, 0.6326, 0.1727], ["Hf", 0.1804, 0.8997, 0.2955], ["O", 0.6023, 0.8701, 0.4534], ["O", 0.7725, 0.371, 0.7226], ["Hf", 0.2903, 0.0328, 0.7565], ["Mg", 0.3412, 0.3314, 0.6394], ["Mg", 0.0808, 0.8301, 0.064], ["Mg", 0.7808, 0.8664, 0.0075], ["Mg", 0.2324, 0.0878, 0.03], ["Mg", 0.5188, 0.5099, 0.6126], ["O", 0.0152, 0.8207, 0.6409], ["O", 0.9163, 0.7733, 0.0683]]}, "run_times": ["r²SCAN and HSE06 on the channel's crystal in our DFT code (4 atoms): 11 s on 16 vCPUs (Intel Xeon).", "melt, quench and vibrations of the glass with PET-MAD, 6 runs (115 atoms): 2,476 to 5,601 s each on 4 vCPUs (AMD EPYC).", "r²SCAN relaxation of the glass in our DFT code, 6 runs (115 atoms): 113 to 581 s each on 16 vCPUs (AMD EPYC, Intel Xeon).", "levels of the glass in our DFT code, once with HSE06 and twice with dielectric-dependent PBE0, 6 runs (115 atoms): 352 to 670 s each on 16 vCPUs (AMD EPYC, Intel Xeon).", "melt and quench of the insulator on the channel with PET-MAD, 10 runs (299 atoms): 1,377 to 2,614 s each on 16 vCPUs (AMD EPYC).", "r²SCAN relaxation of the stack in our DFT code, 10 runs (389 atoms): 433 to 811 s each on 16 vCPUs (AMD EPYC, Intel Xeon)."]}